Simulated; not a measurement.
{"film": "amorphous In–Ga–Zn oxide (In:Ga:Zn = 3:1:2)", "defect": "one added H", "series": "Added H atoms in amorphous In–Ga–Zn oxide (In:Ga:Zn = 3:1:2), from site to site", "method": "Plane-wave PAW DFT in our DFT code, at the one k-point (¼, ¼, ¼) and at the film's own fixed lattice. r²SCAN found the structures, with the middle of a smooth cutoff at 330 eV in the searches and then at 540 eV. HSE06, DD-PBE0 and HISS are single points at those structures, at 510 eV. DD-PBE0 has 1/ε∞ = 0.26 of exact exchange, by the film's calculated ε∞, and HISS is a double range-separated hybrid. An even number of electrons was relaxed without spin, and then tested for a lower magnetic state in r²SCAN, but in the hybrids only at saddles with a narrow gap. \"HSE06, relaxed\" is no single point, but has each structure converged again in HSE06. At each charge DFT relaxed starting structures about the site, and for a full shell that stayed there a learned potential proposed more. The lowest form at the site was taken, which needn't be the lowest in the cell. Where hops were searched, it then settled, step by step, into any lower minimum that it reaches with its electrons kept, either over less than 0.2 eV or, if that minimum is no hop away, by a way no higher than its lowest hop. Values are for the settled form unless they say otherwise. H was searched throughout one sphere, of radius 3.5 Å about an O, so its forms lie at different places. At +1 it's a hydroxyl. At −1 it was searched as H⁻ on metal, and separately as a hydroxyl beside two electrons that metals trap within 4.2 Å of the H, and a level takes the lower of those in each method unless it says otherwise. That second search mostly began by drawing two metals together as the O between them made way. It had no learned potential, hops or settling, so how fast its form arises is unknown, and charge 0 wasn't started from it. A hop moves an O or H by over 1.5 Å to another site, or changes what an H is bonded to. It keeps any trapped electrons at every minimum and saddle on its way, and in r²SCAN has a barrier back of at least 0.15 eV. Its barrier is r²SCAN's highest saddle over the start, with no zero-point energy or correction for images. Where it has several, those within 0.1 eV of that one were tested too, and some lower ones, as where its prefactor is large. Its rate adds the waiting time over any of them that lengthens the wait by a quarter or more in some method. An untested one may still be the slowest. A rate is along that one way, and counts no time in any minimum but the start. A hop's end may fall further. A single hop may be undone, so these aren't the activation energies of diffusion. Climbing-image nudged elastic bands (NEBs) ran towards the likeliest neighbouring minima. A saddle was sought at each hump, and any that converged was relaxed down both sides, until saddles, or NEBs with no hump, joined the two ends, or a few rounds had run. The lowest hops found are given, with each sort of end in turn. Rates are from harmonic transition-state theory with quantum modes and no thermal expansion, times Skodje and Truhlar's tunnelling factor for a parabolic barrier. A prefactor is one saddle's rate divided by exp(−barrier/kT), so it includes the zero-point energy, which the barrier leaves out. Every method's rate has r²SCAN's prefactor, in which any other mode within 15 cm⁻¹ of zero counts as 15. The modes are the whole cell's, at the lower cutoff. Structures and charges are r²SCAN's. In, Ga and Zn count as bonded to O within 2.65, 2.35 and 2.5 Å, and to H within 2.45, 2.2 and 2.25. A bond to O is broken or made if it passes that by 0.15 Å on both sides. Coordinates are in Å from the O, the vacant site, the H or the middle of two H.", "film's_making": "The film is modelled by 7 cubic, periodic and stoichiometric cells of 168 atoms, with no surface and no hydrogen of their own. A learned potential cooled each from a melt, at 10 K/ps from 1,900 to 700 K, at no pressure. 1 more of this film's cells was dropped for beginning to crystallise. r²SCAN relaxed the cells to zero pressure, though a cube keeps a shear stress of about 1 GPa, and aged them: it put a vacancy (neutral, and +2) or a proton at each O, or a hydride beside each metal atom, relaxed, undid that and relaxed again, and kept any form that was over 0.04 eV lower with no O–O or metal–metal bond. A wider search can still find lower ones. A sputtered or ALD film isn't made so, and its structure may differ.", "known_errors": "At 34 sites r²SCAN's search was repeated with twice the effort and another seed. Of their 50 lowest barriers, 37 stayed within 0.05 eV. The rest moved by a median of 24%, and three several-fold, mostly as the defect began in another form. At the full cutoff and with opposite finite differences, 12 hops' r²SCAN prefactors moved by 0.08 of a decade (root mean square; 20%), but the harmonic approximation itself wasn't tested. Converged again in cells eight times as large, in r²SCAN at the lower cutoff, 61 barriers moved by 0.10 eV (root mean square; 12% of their mean), and most where the defect rearranges the film widely. Nine more had saddles whose filled level lay over r²SCAN's conduction edge or within 0.3 eV of it, and at least four of those ionised. Even with their electrons kept at the defect, the nine fell by 25% on average (17% in HSE06 at those structures), and two by over 75%. At the same structures, 31 r²SCAN barriers differed in VASP by 0.05 eV (root mean square; 6%). Against the RPA at the same structures, 36 barriers of defects with H were on average 12% lower in r²SCAN, and 7 to 8% in HSE06 and DD-PBE0, while HISS's scattered by 12%. For 24 of bare vacancies, the root mean square difference was 5% in HSE06 and DD-PBE0, 10% in r²SCAN and 14% in HISS. ", "lab_check": "We found no measurement of single hops in a film, or of H⁻'s, so only H⁺'s long-range diffusion was tested. For H⁺ in crystalline In₂O₃, HSE06's diffusivity at 450 °C was 6 times the measured one, within our bar of 30 times, but its activation energy was 44% (0.21 eV) too high, which misses our bar of 25%. In amorphous InGaZnO₄, HSE06's diffusivity (a geometric mean of eight cells) was off from four measured ones by a factor of 12 (from the logarithms' root mean square), within the bar of 30, being about 12 times too low at 100 °C and 19 times too high at 400. Its activation energy was 54% (0.44 eV) over the slope through those four, which misses the bar of 25%, and the other methods' were 46 to 68% over. The search was widened after the first comparison, in which HSE06 had a factor of 14 and 61%. The four are from one study, by way of a later paper's figure, of films rich in H whose ratio we took to be 1:1:1, and don't lie on one line: deuterium's slope up to 200 °C is 0.89 eV, and H's from 300 °C is 1.29. In crystalline ZnO, where we set no bar as measured slopes disagree, HSE06's diffusivity at 300 °C was about 85 times two measured ones, which traps may lower. Models of films' anneals and transistors' drift that were built on like calculations have missed their tests against measurements.", "cell": {"atoms": "In36 Ga12 Zn24 O96", "side_Å": 12.89, "film's_density_g/cm³": 6.19}, "site": "cell 7, site 76, an O that was chosen at random, apart from its cell's others", "charges": [{"charge": "+1", "start": {"hydrogen_is": "a hydroxyl", "hydrogen": [{"nearest_O_Å": 0.973, "next_O_Å": 2.11, "between_those_O_Å": 2.91, "nearest_O's_metals": "Zn at 1.92 Å (4 O), Zn at 2.03 Å (5 O), Zn at 2.15 Å (4 O)", "Bader_charge_e": 0.61}]}, "search": "16 relaxations at neighbouring places, 64 NEBs and 71 saddles", "hops": [{"hop": "the proton moves to another O", "saddles_on_the_way": 3, "at_the_highest": "a rearrangement on the way", "H_moves_Å": [3.33], "film's_change": {"furthest_move": "O by 1.74 Å", "move_over_0.5_Å": "4 O and 3 Zn", "bonds_broken": "1 In–O and 3 Zn–O", "bonds_made": "3 In–O and 3 Zn–O"}, "saddle": {"its_unstable_mode_moves_most": "Zn", "hydrogen": [{"nearest_O_Å": 0.972, "next_O_Å": 2.29, "between_those_O_Å": 3.0, "nearest_O's_metals": "Zn at 1.86 Å (3 O), Zn at 2.04 Å (4 O), In at 2.52 Å (6 O)", "Bader_charge_e": 0.56}], "moving_O's_metals": "In at 1.98 Å (4 O), Zn at 1.98 Å (4 O), In at 2.03 Å (5 O)", "atoms_within_3.5_Å_of_the_moving_O_xyz": "O 0.00 0.00 0.00; In -1.81 0.78 -0.08; Zn -0.06 -1.91 0.54; In 1.85 -0.03 -0.85; O 1.86 -1.63 0.76; O -1.89 -1.67 1.21; O 1.23 1.63 -2.13; O -1.33 0.86 2.54; Zn 0.03 2.11 2.27; O -1.43 2.84 -0.66; O 0.44 -3.10 -1.01; O -2.50 0.62 -2.06; O 1.28 2.86 1.10; O 0.04 -0.88 -3.31"}, "end": {"hydrogen_is": "a hydroxyl", "hydrogen": [{"nearest_O_Å": 1.044, "next_O_Å": 1.5, "between_those_O_Å": 2.51, "nearest_O's_metals": "In at 2.05 Å (6 O), In at 2.11 Å (5 O), Zn at 2.21 Å (4 O)", "Bader_charge_e": 0.63}]}, "end_over_the_start_eV": {"r²SCAN": 0.79, "HSE06": 0.64, "DD-PBE0": 0.63, "HISS": 0.51, "HSE06, relaxed": 0.64}, "barrier_eV": {"r²SCAN": 1.32, "HSE06": 1.2, "DD-PBE0": 1.19, "HISS": 1.09, "HSE06, relaxed": 1.06}, "barrier's_range_across_methods": {"eV": 0.26, "percent_of_their_mean": 22}, "notes": ["It has no rates, as the start or the saddle has another imaginary mode, or the saddle none."]}, {"hop": "the proton moves to another O", "saddles_on_the_way": 4, "H_moves_Å": [3.0], "film's_change": {"furthest_move": "O by 2.28 Å", "move_over_0.5_Å": "3 O and 2 Zn", "bonds_broken": "2 In–O and 4 Zn–O", "bonds_made": "4 In–O and 4 Zn–O"}, "saddle": {"its_unstable_mode_moves_most": "H", "hydrogen": [{"nearest_O_Å": 1.221, "next_O_Å": 1.25, "between_those_O_Å": 2.46, "nearest_O's_metals": "Ga at 1.86 Å (4 O), In at 2.31 Å (6 O), In at 2.44 Å (6 O)", "Bader_charge_e": 0.61}], "atoms_within_3.5_Å_of_the_moving_H_xyz": "H 0.00 0.00 0.00; O -1.03 -0.40 0.52; O 0.95 0.61 -0.52; Zn 0.49 1.83 0.83; Ga -0.71 -1.34 2.09; In -1.79 -0.77 -1.76; O -1.34 2.35 0.51; O 1.03 -1.89 2.09; O -1.55 1.39 -2.22; In -2.92 0.91 0.73; In 1.68 -1.37 -2.30; O -0.32 -2.06 -2.44; Zn 2.83 1.39 -0.81; O 1.57 -2.84 -0.73; In 0.32 2.10 -2.76", "imaginary_wavenumber_cm⁻¹": 999}, "end": {"hydrogen_is": "a hydroxyl", "hydrogen": [{"nearest_O_Å": 0.988, "next_O_Å": 1.87, "between_those_O_Å": 2.83, "nearest_O's_metals": "Ga at 1.87 Å (4 O), In at 2.34 Å (6 O), In at 2.61 Å (6 O)", "Bader_charge_e": 0.6}]}, "end_over_the_start_eV": {"r²SCAN": 1.15, "HSE06": 1.09, "DD-PBE0": 1.09, "HISS": 1.05, "HSE06, relaxed": 1.05}, "barrier_eV": {"r²SCAN": 1.35, "HSE06": 1.32, "DD-PBE0": 1.33, "HISS": 1.37, "HSE06, relaxed": 1.3}, "barrier's_range_across_methods": {"eV": 0.07, "percent_of_their_mean": 5}, "zero-point_change_eV": -0.12, "rates": {"100 °C": {"prefactor_THz": 9100.0, "log10_of_the_rate_per_second": {"r²SCAN": -2.3, "HSE06": -1.9, "DD-PBE0": -2.0, "HISS": -2.5, "HSE06, relaxed": -1.6}, "range_in_decades": 0.9, "H's_rate_over_D's": 4.6}, "250 °C": {"prefactor_THz": 2900.0, "log10_of_the_rate_per_second": {"r²SCAN": 2.5, "HSE06": 2.7, "DD-PBE0": 2.7, "HISS": 2.3, "HSE06, relaxed": 2.9}, "range_in_decades": 0.6, "H's_rate_over_D's": 3.1}, "400 °C": {"prefactor_THz": 1600.0, "log10_of_the_rate_per_second": {"r²SCAN": 5.1, "HSE06": 5.3, "DD-PBE0": 5.2, "HISS": 5.0, "HSE06, relaxed": 5.5}, "range_in_decades": 0.5, "H's_rate_over_D's": 2.4}}, "notes": ["Its prefactor is unusually large, as the modes are much softer at the saddle. The harmonic rate may be too high, or another of its saddles may limit it."]}, {"hop": "the proton moves to another O", "saddles_on_the_way": 3, "H_moves_Å": [3.0], "film's_change": {"furthest_move": "O by 2.25 Å", "move_over_0.5_Å": "4 O and 2 Zn", "bonds_broken": "2 In–O and 2 Zn–O", "bonds_made": "2 In–O and 3 Zn–O"}, "saddle": {"its_unstable_mode_moves_most": "H", "hydrogen": [{"nearest_O_Å": 1.182, "next_O_Å": 1.27, "between_those_O_Å": 2.43, "nearest_O's_metals": "In at 2.16 Å (5 O), In at 2.27 Å (6 O), Zn at 2.35 Å (5 O), In at 2.38 Å (6 O)", "Bader_charge_e": 0.6}], "atoms_within_3.5_Å_of_the_moving_H_xyz": "H 0.00 0.00 0.00; O 0.83 -0.44 -0.72; O -0.82 0.80 0.55; Zn 1.00 1.62 0.39; In -0.73 -1.78 -1.36; O -1.19 0.03 -2.51; O 0.21 2.47 -1.38; In 0.79 0.91 -2.67; In -1.80 1.88 -1.39; Zn -2.04 1.02 1.99; O -0.70 -3.13 0.43; In 3.09 -0.54 -0.91; O 2.95 1.40 0.07; O 1.58 -2.29 1.95", "imaginary_wavenumber_cm⁻¹": 935}, "end": {"hydrogen_is": "a hydroxyl", "hydrogen": [{"nearest_O_Å": 0.992, "next_O_Å": 1.76, "between_those_O_Å": 2.74, "nearest_O's_metals": "In at 2.16 Å (5 O), Zn at 2.17 Å (5 O), In at 2.23 Å (6 O)", "Bader_charge_e": 0.62}]}, "end_over_the_start_eV": {"r²SCAN": 0.92, "HSE06": 0.87, "DD-PBE0": 0.86, "HISS": 0.85, "HSE06, relaxed": 0.85}, "barrier_eV": {"r²SCAN": 1.41, "HSE06": 1.35, "DD-PBE0": 1.35, "HISS": 1.4, "HSE06, relaxed": 1.34}, "barrier's_range_across_methods": {"eV": 0.07, "percent_of_their_mean": 5}, "zero-point_change_eV": -0.12, "rates": {"100 °C": {"prefactor_THz": 1600.0, "log10_of_the_rate_per_second": {"r²SCAN": -3.9, "HSE06": -3.1, "DD-PBE0": -3.1, "HISS": -3.7, "HSE06, relaxed": -2.9}, "range_in_decades": 1.0, "H's_rate_over_D's": 4.9}, "250 °C": {"prefactor_THz": 460.0, "log10_of_the_rate_per_second": {"r²SCAN": 1.1, "HSE06": 1.6, "DD-PBE0": 1.6, "HISS": 1.2, "HSE06, relaxed": 1.7}, "range_in_decades": 0.7, "H's_rate_over_D's": 3.1}, "400 °C": {"prefactor_THz": 250.0, "log10_of_the_rate_per_second": {"r²SCAN": 3.8, "HSE06": 4.3, "DD-PBE0": 4.3, "HISS": 3.9, "HSE06, relaxed": 4.4}, "range_in_decades": 0.5, "H's_rate_over_D's": 2.4}}}]}, {"charge": "−1", "start": {"hydrogen_is": "H on metal", "hydrogen": [{"nearest_O_Å": 2.77, "its_metals": "Zn at 1.64 Å (3 O), Zn at 1.79 Å (4 O)", "Bader_charge_e": -0.42}]}, "search": "22 relaxations at neighbouring places, 14 NEBs and 16 saddles", "ionising": "It can give electrons to the conduction band, as it becomes a hydroxyl. In r²SCAN the lowest such way found has its top 1.77 eV over the start. That is only an upper bound, and has no rate, since the band lies well over its true edge at this k-point.", "hops": [{"hop": "from H on metal to a hydroxyl", "saddles_on_the_way": 1, "H_moves_Å": [2.01], "film's_change": {"furthest_move": "O by 0.77 Å", "move_over_0.5_Å": "1 O", "bonds_broken": "1 In–O and 1 Zn–O", "bonds_made": "1 In–O"}, "saddle": {"its_unstable_mode_moves_most": "H", "hydrogen": [{"nearest_O_Å": 1.377, "next_O_Å": 2.58, "between_those_O_Å": 2.91, "nearest_O's_metals": "Ga at 1.88 Å (4 O), Zn at 2.00 Å (4 O), In at 2.30 Å (5 O)", "its_metals": "Zn at 1.71 Å (3 O)", "Bader_charge_e": 0.09}], "atoms_within_3.5_Å_of_the_moving_H_xyz": "H 0.00 0.00 0.00; O -0.27 1.03 0.87; Zn -0.85 -1.10 -1.01; Zn 1.34 1.86 0.02; Zn 1.49 -0.55 -2.01; O -2.38 0.25 -0.98; Ga 0.06 0.34 2.58; O 1.15 -1.07 2.32; In -2.50 1.54 0.65; O 2.33 1.18 -1.52; O 2.58 1.60 1.56; O -0.83 -1.76 -2.81; O -2.39 -2.37 -0.62", "imaginary_wavenumber_cm⁻¹": 1234}, "end": {"hydrogen_is": "a hydroxyl", "hydrogen": [{"nearest_O_Å": 0.998, "next_O_Å": 2.42, "between_those_O_Å": 2.87, "nearest_O's_metals": "Ga at 1.92 Å (4 O), Zn at 2.08 Å (4 O), In at 2.46 Å (6 O)", "Bader_charge_e": 0.5}], "trapped_electrons": {"of_the_highest_filled_level": "Zn with 3 O has 17% (and gains 0.54 e), Zn with 3 O has 15% (and gains 0.34 e)", "closest_of_those_metals": "Zn–Zn at 2.58 Å, against 3.17 in the perfect film"}}, "end_over_the_start_eV": {"r²SCAN": 1.12, "HSE06": 1.21, "DD-PBE0": 1.26, "HISS": 1.61, "HSE06, relaxed": 1.19}, "barrier_eV": {"r²SCAN": 1.54, "HSE06": 1.69, "DD-PBE0": 1.72, "HISS": 2.05, "HSE06, relaxed": 1.67}, "barrier's_range_across_methods": {"eV": 0.51, "percent_of_their_mean": 29}, "zero-point_change_eV": -0.09, "rates": {"100 °C": {"prefactor_THz": 440.0, "log10_of_the_rate_per_second": {"HSE06": -8.2, "DD-PBE0": -8.6, "HISS": -13.0, "HSE06, relaxed": -8.0}, "range_in_decades": 5.0, "H's_rate_over_D's": 3.5}, "250 °C": {"prefactor_THz": 150.0, "log10_of_the_rate_per_second": {"HSE06": -2.1, "DD-PBE0": -2.4, "HISS": -5.5, "HSE06, relaxed": -1.9}, "range_in_decades": 3.6, "H's_rate_over_D's": 2.1}, "400 °C": {"prefactor_THz": 100.0, "log10_of_the_rate_per_second": {"HSE06": 1.4, "DD-PBE0": 1.1, "HISS": -1.3, "HSE06, relaxed": 1.5}, "range_in_decades": 2.8, "H's_rate_over_D's": 1.8}}, "notes": ["At the saddle, in r²SCAN, the highest filled level lies over the conduction edge or within 0.3 eV of it, so in a larger cell the band may take its electrons.", "At the end, in r²SCAN, HSE06, HISS and relaxed HSE06, the highest filled level lies over the conduction edge or within 0.3 eV of it, so in a larger cell the band may take its electrons."]}, {"hop": "H moves among the metals", "saddles_on_the_way": 1, "H_moves_Å": [3.59], "film's_change": {"furthest_move": "O by 1.76 Å", "move_over_0.5_Å": "6 O, 1 Zn and 1 In", "bonds_broken": "3 In–O, 1 Ga–O and 1 Zn–O", "bonds_made": "3 In–O and 4 Zn–O"}, "saddle": {"its_unstable_mode_moves_most": "H", "hydrogen": [{"nearest_O_Å": 2.446, "its_metals": "Ga at 1.72 Å (4 O), In at 2.40 Å (5 O)", "Bader_charge_e": -0.5}], "atoms_within_3.5_Å_of_the_moving_H_xyz": "H 0.00 0.00 0.00; Ga 0.21 -1.65 0.44; In -0.31 -0.22 -2.37; O -0.88 1.78 -1.42; O -1.03 -1.44 1.82; O 2.07 -1.43 0.35; O -0.21 -2.17 -1.31; Zn -1.73 1.99 0.26; Zn 0.99 2.42 -1.39; O 1.54 0.88 -2.43; O -3.05 0.47 0.38; Ga 2.74 -0.42 1.70; Ga -2.68 -0.65 1.77", "imaginary_wavenumber_cm⁻¹": 88}, "end": {"hydrogen_is": "H on metal", "hydrogen": [{"nearest_O_Å": 2.317, "its_metals": "In at 1.81 Å (5 O), Ga at 1.98 Å (4 O)", "Bader_charge_e": -0.44}]}, "end_over_the_start_eV": {"r²SCAN": 0.83, "HSE06": 0.7, "DD-PBE0": 0.7, "HISS": 0.67, "HSE06, relaxed": 0.67}, "barrier_eV": {"r²SCAN": 1.82, "HSE06": 1.71, "DD-PBE0": 1.71, "HISS": 1.75, "HSE06, relaxed": 1.69}, "barrier's_range_across_methods": {"eV": 0.13, "percent_of_their_mean": 8}, "zero-point_change_eV": -0.01, "rates": {"100 °C": {"prefactor_THz": 9.7, "log10_of_the_rate_per_second": {"r²SCAN": -11.6, "HSE06": -10.0, "DD-PBE0": -10.2, "HISS": -10.6, "HSE06, relaxed": -9.8}, "range_in_decades": 1.8, "H's_rate_over_D's": 1.1}, "250 °C": {"prefactor_THz": 9.6, "log10_of_the_rate_per_second": {"r²SCAN": -4.6, "HSE06": -3.4, "DD-PBE0": -3.5, "HISS": -3.9, "HSE06, relaxed": -3.3}, "range_in_decades": 1.3, "H's_rate_over_D's": 1.1}, "400 °C": {"prefactor_THz": 9.5, "log10_of_the_rate_per_second": {"r²SCAN": -0.7, "HSE06": 0.2, "DD-PBE0": 0.1, "HISS": -0.1, "HSE06, relaxed": 0.3}, "range_in_decades": 1.0, "H's_rate_over_D's": 1.1}}}]}], "note_on_the_runs": "A run of rough relaxations has up to four, with the time of all and the steps of the longest.", "run_times": ["rough r²SCAN relaxations of a search, in our DFT code, 8 runs (169 atoms): 288 to 680 s each on 8 vCPUs (AMD EPYC).", "rough r²SCAN relaxations of a search, in our DFT code, 3 runs (169 atoms): 448 to 840 s each on 4 vCPUs (AMD EPYC, Intel Xeon).", "rough r²SCAN bands, with their saddles and descents, in our DFT code, 78 runs (169 atoms): 140 to 3,713 s each on 8 vCPUs (AMD EPYC, Intel Xeon).", "r²SCAN saddle search and single point, in our DFT code, 6 runs (169 atoms): 205 to 403 s each on 8 vCPUs (AMD EPYC, Intel Xeon).", "single points in HSE06, DD-PBE0, HISS, with the search for lower states, in our DFT code, 6 runs (169 atoms): 41 to 62 s each on one H100.", "HSE06 saddle search and single point, in our DFT code, 3 runs (169 atoms): 34 to 57 s each on one H100.", "r²SCAN relaxation and single point, in our DFT code, 5 runs (169 atoms): 250 to 352 s each on 8 vCPUs (AMD EPYC, Intel Xeon).", "HSE06 relaxation and single point, in our DFT code, 3 runs (169 atoms): 26 to 27 s each on one H100.", "the whole cell's rough r²SCAN force constants, by finite differences, in our DFT code, 6 runs (169 atoms): 192 to 254 s each on one H100.", "single points in HSE06, DD-PBE0, HISS, with the search for lower states, in our DFT code, 4 runs (169 atoms): 38 to 99 s each on one H200.", "HSE06 saddle search and single point, in our DFT code, 2 runs (169 atoms): 30 to 43 s each on one H200.", "HSE06 relaxation and single point, in our DFT code, 2 runs (169 atoms): 23 to 28 s each on one H200.", "the whole cell's rough r²SCAN force constants, by finite differences, in our DFT code, 2 runs (169 atoms): 215 to 217 s each on one H200.", "single points in r²SCAN, HSE06, DD-PBE0, HISS, with the search for lower states, in our DFT code, 4 runs (169 atoms): 46 to 62 s each on one H100."]}